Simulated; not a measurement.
{"formula": "MgGa2SiN4", "space_group": "I-42m", "property": "point defect", "of": {"defect": "Mg on Ga's site"}, "method": {"name": "HSE06 supercell at one k-point, with the atoms held where r²SCAN left them after a search in PBEsol, and corrected for its size", "program": "VASP 6.6.1, with our DFT code for the band gap and the permittivities, and pydefect 0.10.1 for the correction", "known_error": "This sort of defect wasn't checked systematically, but donors' levels deeper than 0.1 eV were 0.3 eV from measured ones on average, and anion vacancies' 0.5 eV; it binds localised holes less deeply than our study in r²SCAN, by up to 2 eV in the widest gaps."}, "notes": ["Charges from +3 to −1 were calculated, in a supercell of 80 atoms whose images lie 9.6 Å apart. There, at one mean-value k-point, away from Γ, VASP relaxed 17 defect structures with PBEsol, and then, with r²SCAN, the best at each charge that the defect held. A relaxation stops, often at its first step in the second functional, once it is predicted to gain under 4 meV more in the first or 8 meV in the second, and that gain is counted. One that runs out of steps may have up to 50 meV left. The size correction (after Kumagai and Oba) uses a static permittivity of 8.8 to 9.5 by axis.", "Only the nearest neighbours are listed, so longer bonds may be left out.", "The remaining notes are on the crystal's structure and ground state.", "The gap in r²SCAN is typically 20 to 30% too narrow, by our tests."], "caution": "Some of these results are doubtful; see the notes after them.", "values": {"host_band_gap_eV": 4.19, "stable_charges": [0, -1], "further_charges_may_be_stable": true, "transition_levels": [{"charges": "0/-1", "above_valence_band_eV": 0.51, "below_conduction_band_eV": 3.68}]}, "structure": {"cell": {"a": 4.538, "c": 8.505}, "sites": [["Mg", "2a", 0, 0, 0], ["Ga", "4d", 0, 0.5, 0.25], ["Si", "2b", 0, 0, 0.5], ["N", "8i", 0.2211, 0.2211, 0.3793]], "relaxed_in": "r²SCAN", "starting_structure": "a calculated one from the Alexandria database"}, "ground_state": {"method": "r²SCAN", "program": "our DFT code", "energy_above_hull_meV_per_atom": 29, "magnetic_order": "none"}, "notes_on_the_results": {"notes": ["VASP then ran HSE06 on two of the defect's structures and on the perfect cell, with the atoms held. Those are the states that were stable in r²SCAN or might become so, and the hybrid hasn't tested any other charge. The valence-band top is the perfect cell's highest level, moved by r²SCAN's step from its k-point to the true top, and the gap of 4.2 eV is HSE06's by our DFT code.", "As the Fermi level rises through the gap, the defect's charge goes from 0 to −1. (0/−1) lies 0.51 eV above the valence-band top and 3.68 eV below the conduction-band bottom. No positive state was found to be stable in the gap (but no starting structure put a second hole into the first one's distortion).", "Counting from the valence-band top, the study from r²SCAN's energies, in the same gap, has (0/−1) at 0.78 eV. That study's energy at a charge of 0 isn't plain r²SCAN's, whose self-interaction tends to spread a carrier. The trapped hole's energy is taken from its orbital, as calculated in the same structure without that carrier.", "At a charge of −1, it has 4 N at 2.04 Å, where Ga had 4 N at 1.95 Å. At a charge of 0, with one unpaired electron and 58% of the atoms' spin on one N, it has 4 N at 2.01 to 2.14 Å, where Ga had 4 N at 1.95 Å.", "With self-interaction taken out, the study in r²SCAN traps a hole 0.78 eV from the valence-band top, at a charge of 0. Methods can differ by half an eV or more on such a carrier, even on one structure.", "HSE06 often makes so wide a gap too narrow, by a few tenths of an eV or, in the widest, by over 2 eV, so levels may lie further from one edge or both than is given, and one just inside the true gap may be missed."]}, "run_times": {"this_property": ["Our DFT code, r²SCAN single point (8 atoms, 5×5×5 k-mesh): 7 s on 4 vCPUs (AMD EPYC).", "Our DFT code, HSE06 single point with band energies (8 atoms, 75 k-points, bands at 3 k-points): 24 s on 16 vCPUs (AMD EPYC).", "Our DFT code, r²SCAN single point with band energies (8 atoms, 245 k-points, bands at 4 k-points): 8 s on 4 vCPUs (AMD EPYC).", "Our DFT code, r²SCAN DFPT Γ-point phonons, permittivity and Born charges with their ground state (8 atoms, 5×5×5 k-mesh, further k-points of its own for the field's response): 4 s on one H100 GPU.", "pydefect, finite-size charge corrections, 24 runs: 2 to 4 s each on 4 vCPUs, summing to 54 s.", "Its runs, timed or not, include those on the perfect crystal, and the semilocal search for the defect's structures."]}}